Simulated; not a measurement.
{"formula": "La2RhZn4Ga3", "space_group": "P-4m2", "property": "relaxed structure and formation energy", "method": {"name": "r²SCAN", "program": "dft", "known_error": "On alloys and other crystals with few anions or none in our tests, it missed measured formation enthalpies by 0.05 eV per atom and volumes by 1.5% on average. Its competing phases and elements may have used any of our builds. Put on one zero, their energies agreed within 0.13 meV per atom in nine of ten, but about one magnetic run in fifty ended in another state."}, "notes": ["A learned potential took the relaxation's first steps, and DFT finished it. No distortion of lower symmetry was looked for, except any that an order of spins or orbitals brings, so the crystal may be unstable against one.", "The hull is built from a list of measured and predicted phases of these elements, in the same method. Most of those were relaxed by a learned potential and then loosely by DFT, which in a few left the potential's cell as it was.", "In our tests the cohesive energies of 22 transition metals missed by 0.4 eV per atom on average, and a compound carries its elements' errors in proportion.", "The states at the Fermi level are averaged over about 0.1 eV.", "A label such as Zn1 counts that element's sites, in the structure's order.", "The formation energy is relative to double hcp La, fcc Rh, hcp Zn and α-Ga.", "Our list of phases has no other structure of this formula, so none was compared."], "structure": {"cell": {"a": 4.328, "c": 10.267}, "sites": [["La", "2g", 0, 0.5, 0.2433], ["Rh", "1a", 0, 0, 0], ["Zn", "1c", 0.5, 0.5, 0.5], ["Zn", "1d", 0, 0, 0.5], ["Zn", "2g", 0, 0.5, 0.8747], ["Ga", "1b", 0.5, 0.5, 0], ["Ga", "2g", 0, 0.5, 0.6334]], "relaxed_in": "r²SCAN", "before_relaxation": {"source": "a calculated one from the Alexandria database", "space_group": "P-4m2", "cell": {"a": 4.361, "c": 10.342}, "sites": [["La", "2g", 0, 0.5, 0.241], ["Rh", "1a", 0, 0, 0], ["Zn", "1c", 0.5, 0.5, 0.5], ["Zn", "1d", 0, 0, 0.5], ["Zn", "2g", 0, 0.5, 0.8735], ["Ga", "1b", 0.5, 0.5, 0], ["Ga", "2g", 0, 0.5, 0.6336]]}}, "values": {"formation_energy_eV_per_atom": -0.548, "energy_above_hull_meV_per_atom": 78, "cohesive_energy_eV_per_atom": 3.32, "band_gap_eV": 0.0, "states_at_fermi_level_per_eV_per_atom": 0.39, "unenhanced_sommerfeld_coefficient_mJ_per_K2_per_mol_of_atoms": 0.93, "density_g_per_cm3": 7.35, "volume_Å3_per_atom": 19.23, "magnetic_order": "none", "dimensions_of_bonding": 3, "is_polar": false, "nearest_neighbours_Å": {"Zn–Ga": 2.48, "Rh–Zn": 2.52, "La–Zn": 3.29}, "neighbours": {"La": "8 Zn (4 at 3.29 and 4 at 3.41 Å), 2 Rh at 3.31 Å and 6 Ga at 3.31 Å", "Rh": "4 Zn at 2.52 Å, 4 Ga at 3.06 Å and 4 La at 3.31 Å [distorted cuboctahedron]", "Zn1 and Zn2": "4 Ga at 2.56 Å, 4 Zn at 3.06 Å and 4 La at 3.41 Å [distorted cuboctahedron]", "Zn3": "3 Ga (1 at 2.48 and 2 at 2.52 Å), 2 Rh at 2.52 Å and 4 La at 3.29 Å", "Ga1": "4 Zn at 2.52 Å, 4 Rh at 3.06 Å and 4 La at 3.31 Å [distorted cuboctahedron]", "Ga2": "5 Zn (1 at 2.48 and 4 at 2.56 Å) and 4 La at 3.31 Å"}, "lowest_mixture_of_other_formulas": [{"formula": "LaZn2Ga2", "space_group": "I4/mmm", "share_of_atoms": 0.625, "formation_energy_eV_per_atom": -0.59, "structure_is_from": "Alexandria"}, {"formula": "LaRh2Zn3", "space_group": "P6/mmm", "share_of_atoms": 0.3, "formation_energy_eV_per_atom": -0.65, "structure_is_from": "our own calculations"}, {"formula": "LaGa2", "space_group": "P6/mmm", "share_of_atoms": 0.075, "formation_energy_eV_per_atom": -0.819, "structure_is_from": "the Materials Project"}], "energy_above_that_mixture_meV_per_atom": 78}, "notes_on_the_results": {"notes": ["No lower state came from starting with parallel or opposed spins."]}, "run_times": {"relaxation_and_ground_state": ["The learned potential PET-MAD, first guess at the structure, which DFT may not use (10 atoms): 11 s on 4 vCPUs (Intel Xeon).", "r²SCAN single point, 9 runs (10 atoms): from 11 s (196 k-points, light settings) to 27 s (486 k-points) on 4 vCPUs (AMD EPYC), summing to 2.7 min.", "r²SCAN single point, 3 runs (20 atoms, spin-polarised, light settings): from 11 s (100 k-points) to 15 s (128 k-points) on 16 vCPUs (AMD EPYC), summing to 39 s.", "r²SCAN relaxation (10 atoms, 196 k-points, 5 steps): 28 s on 4 vCPUs (AMD EPYC).", "r²SCAN single point with band energies (10 atoms, 256 k-points, bands at 126 k-points): 13 s on 16 vCPUs (AMD EPYC).", "Together these used 27 vCPU-minutes."]}}